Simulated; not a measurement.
{"material": "amorphous Si₅₄B₄₀Li₆ oxide", "nominal_atomic_percent": {"B": 14.76, "Li": 2.21, "O": 63.1, "Si": 19.93}, "how_its_cells_were_made": "The learned potential PET-MAD-S 1.6 cooled 6 melts of about 100 atoms (starting temperature 4100 to 4500 K) at 110 to 120 K/ps, with its pressure corrected to DFT's, to 45% of their starting temperature, and then to 300 K in a few ps. VASP, in r²SCAN+rVV10 without spin, then relaxed each glass's atoms and volume at 0 K. Springs kept the hot anions from pairing. So fast a quench leaves more disorder than a real glass has, and the composition may really crystallise or unmix.", "cells": 6, "density": {"method": "The volume that VASP's r²SCAN+rVV10 gave after the learned potential's quench.", "known_error": "It was 4% from the measured density (root mean square) in 45 oxide glasses and dense films.", "g_per_cm3": 2.18}, "thermal_conductivity": {"method": "Calculated by the harmonic theory of Allen and Feldman, in r²SCAN+rVV10 without spin, by our plane-wave PAW DFT code. That relaxed each cell's atoms again at its volume, to 0.003 eV/Å, and found its force constants by perturbation theory, at 500 eV and Γ. They were interpolated to 4×4×4 wavevectors, with the long-ranged forces of the Born charges. A mode's diffusivity sums its couplings to the others by the heat flux, and we gave that sum's delta function a Gaussian's standard deviation of 1.7 meV, which is four spacings of the lower half of the modes. The modes have Bose–Einstein statistics, and the structure is frozen at every temperature. Anharmonicity, the long free paths of sound waves, any electrons' heat and a film's interfaces are left out.", "known_error": "It usually reads low, and it failed its check on films. For about 55 bulk oxide glasses at room temperature, it gave a median 0.8 of the measured value, and 0.65 to 1.1 for eight in ten. About a quarter of those were measured as diffusivities, which we multiplied by our own heat capacities. For 19 oxide and nitride films the median was 0.8 too, but that range was 0.5 to 1.6, and it predicted the changes between one laboratory's films no better than assuming none. In–Zn and In–Ga–Zn oxides read 0.45 to 0.75, and no oxide of Hf or Zr could be checked. Other temperatures are nearly unchecked, and the cold values can be much lower still, as Si₃N₄'s was at 100 K.", "numerical_tests": "In tests on three to fourteen oxide cells each, other k-points, a higher cutoff or HSE06 moved the value at 300 K by under 2%. Twice the atoms moved Al₂O₃'s by 2%, and SiO₂'s by −1 ± 8%. VASP's force constants, with our own sum, agreed within 3% in two cells.", "cautions": ["Some of these results are doubtful; see the notes after them."], "at_300_k_w_per_m_k": 0.811, "its_standard_error_over_the_cells": 0.01, "by_cell_at_300_k_w_per_m_k": {"1": 0.825, "2": 0.807, "3": 0.777, "4": 0.874, "5": 0.78, "6": 0.803}, "thermal_diffusivity_at_300_k_mm2_per_s": 0.466, "by_temperature_w_per_m_k": {"100 K": 0.401, "150 K": 0.553, "200 K": 0.664, "250 K": 0.747, "300 K": 0.811, "400 K": 0.903, "500 K": 0.964, "600 K": 1.01}, "notes_on_the_results": {"cautions": ["In cells 3 and 6, some interpolated modes away from Γ are imaginary, and are left out."]}}, "minimum_thermal_conductivity": {"method": "Cahill and Pohl's formula, for comparison, with the speeds of sound from Voigt's averages of VASP's r²SCAN+rVV10 elastic constants. For those a learned potential proposed how the ions follow a strain.", "known_error": "For about 75 oxides and nitrides, the value at 300 K was a median 1.0 times the measured one, and 0.7 to 1.6 for eight in ten. Such cells' Young's moduli average about a fifth under the measured ones, so the speeds are probably a tenth low.", "longitudinal_and_transverse_speeds_km_per_s": [5.01, 2.99], "at_300_k_w_per_m_k": 0.97, "at_high_temperature_w_per_m_k": 1.1}, "thermodynamics": {"method": "Our harmonic sums over the same r²SCAN+rVV10 modes of our DFT code, at constant volume.", "known_error": "They weren't checked against measurements. They leave out anharmonicity, expansion, the glass transition and the configurational entropy.", "heat_capacity_j_per_g_k": {"100 K": 0.293, "150 K": 0.448, "200 K": 0.583, "250 K": 0.7, "300 K": 0.8, "400 K": 0.96, "500 K": 1.07, "600 K": 1.16}, "vibrational_entropy_at_300_k_j_per_k_and_mole_of_atoms": 13.8, "zero_point_energy_mev_per_atom": 114.0}, "vibrations": {"method": "Our sums over the same harmonic r²SCAN+rVV10 modes and Allen–Feldman diffusivities of our DFT code, with the cells pooled. A participation ratio is 1 where all atoms share a mode's energy equally.", "known_error": "They weren't checked against measurements. In four cells of various glasses, VASP's wavenumbers agreed within about 5 cm⁻¹ (root mean square). So small a cell describes the lowest band poorly, and overstates a localised mode's participation ratio.", "columns": ["per cent of the modes", "their mean diffusivity in mm²/s", "per cent of the conductivity at 300 K", "their mean participation ratio at Γ", "per cent of the infrared intensity at Γ, by the Born charges of every cell"], "by_wavenumber_per_cm": {"0 to 100": [7.0, 0.778, 20.8, 0.45, 0.0], "100 to 200": [10.6, 0.625, 24.4, 0.42, 0.3], "200 to 300": [10.2, 0.53, 18.4, 0.4, 0.8], "300 to 400": [10.9, 0.448, 14.9, 0.43, 2.2], "400 to 500": [10.1, 0.339, 9.1, 0.43, 6.5], "500 to 600": [6.0, 0.248, 3.3, 0.35, 2.7], "600 to 700": [7.6, 0.245, 3.3, 0.24, 3.9], "700 to 800": [5.7, 0.311, 2.6, 0.3, 2.7], "800 to 900": [5.1, 0.161, 1.0, 0.2, 5.2], "900 to 1000": [4.7, 0.102, 0.4, 0.15, 7.7], "1000 to 1100": [5.8, 0.151, 0.6, 0.16, 22.0], "1100 to 1200": [5.9, 0.207, 0.6, 0.17, 13.6], "1200 to 1300": [2.5, 0.148, 0.1, 0.11, 7.0], "1300 to 1400": [3.8, 0.225, 0.2, 0.12, 15.2], "1400 to 1500": [3.4, 0.292, 0.2, 0.12, 9.1], "1500 to 1600": [0.5, 0.161, 0.0, 0.05, 1.0]}}, "dielectric_response": {"method": "Perturbation theory in r²SCAN+rVV10 by our DFT code, on a shifted 2×2×2 mesh, with the ions' part from the harmonic modes at Γ. One soft mode can dominate that part in a cell, so these are medians over every cell.", "known_error": "These weren't themselves checked against measurements. In 356 oxide cells both constants were a median 2% above those of a method in VASP, whose static constant erred by about 25% against measured oxides. That one was 1.6 to 1.8 times too high for five of nine films with much La or Zr, and only 0.4 to 0.6 of the four highest measured constants, those of Nb₂O₅, SrTa₂O₆, LaLuO₃ and a bismuth borate.", "electronic_dielectric_constant": 2.21, "static_dielectric_constant": 4.02, "mean_born_charges_e": {"B": 2.26, "Li": 1.07, "O": -1.59, "Si": 3.24}}, "run_times": ["r²SCAN+rVV10 relaxation, perturbation theory with a field and Allen–Feldman sums in our DFT code, 6 runs (98 to 103 atoms): 333 to 416 s each on 16 vCPUs (AMD EPYC)."]}